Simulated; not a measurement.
{"formula": "K2Nb3Cl9", "space_group": "C2/m", "property": "spin–orbit splittings at the band edges", "method": {"name": "r²SCAN with spin–orbit coupling", "program": "dft", "known_error": "In our tests on 11 semiconductors with no atom heavier than tellurium, r²SCAN's split-off energies were typically 5% under the measured ones (in Carrier and Wei, arXiv:cond-mat/0403409), while its gaps are usually too narrow, and its spin splittings have had only one test against measurement (Sakano et al., arXiv:1205.3005)."}, "notes": ["The bands, and so the gap, were made self-consistent with spin–orbit coupling, with no atom moved.", "The crystal has an inversion, which with time reversal keeps every level twofold, so no band's spins are split.", "Coordinates of k are in the reciprocal axes of the conventional cell.", "The remaining notes are on the crystal's structure and ground state.", "The gap of a halide in r²SCAN+rVV10 is typically 25 to 35% too narrow, by our tests."], "structure": {"cell": {"a": 10.08, "b": 16.279, "c": 9.381, "beta": 115.42}, "sites": [["K", "8j", 0.1026, 0.1611, 0.3197], ["Nb", "4i", 0.3835, 0, 0.1364], ["Nb", "8j", 0.1375, 0.4105, 0.1433], ["Cl", "4g", 0, 0.2878, 0], ["Cl", "4i", 0.172, 0, 0.6632], ["Cl", "4i", 0.237, 0, 0.3023], ["Cl", "8j", 0.0253, 0.3937, 0.3274], ["Cl", "8j", 0.1892, 0.2026, 0.6737], ["Cl", "8j", 0.2002, 0.1068, 0.9915]], "relaxed_in": "r²SCAN+rVV10", "starting_structure": "a calculated one from the Materials Project"}, "values": {"r²SCAN_gap_without_the_coupling_eV": 1.17, "r²SCAN_gap_with_the_coupling_eV": 1.16, "valence_top_at": "near k = (0.04, 0, 0.43)", "conduction_bottom_at": "near k = (0.75, 0, −0.4)", "valence_spin_splitting_meV": 0, "valence_spin_splitting_coefficient_α_eV_Å": 0, "conduction_spin_splitting_meV": 0, "conduction_spin_splitting_coefficient_α_eV_Å": 0}, "ground_state": {"method": "r²SCAN+rVV10", "program": "dft", "energy_above_hull_meV_per_atom": 0, "magnetic_order": "none"}, "notes_on_the_results": {"notes": ["Without the coupling, neither edge is a threefold level that lies clear of the other bands, so no split-off energy is given."]}, "run_times": {"this_property": ["r²SCAN single point, 2 runs (28 atoms): 17 s (20 k-points) and 47 s (4×4×4 k-mesh) on 4 vCPUs.", "r²SCAN single point with band energies, 3 runs (28 atoms, 20 k-points): from 17 s (bands at 10 k-points) to 59 s (bands at 58 k-points) on 4 vCPUs, summing to 99 s.", "r²SCAN+SOC single point with band energies (28 atoms, 20 k-points, with a search for the band edges over many further k-points): 62 s on 16 vCPUs (AMD EPYC).", "Together these used 27 vCPU-minutes."]}}